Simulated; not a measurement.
{"formula": "Na2PdCl4", "space_group": "P4/ncc", "property": "band gap", "method": {"name": "HSE06, without phonons or spin–orbit coupling, but for the values that name the coupling", "program": "our DFT code", "known_error": "We have no test on such crystals, and in our tests on nine compounds of Pd, Pt or Ir without moments, none an oxide, fluoride or chloride, HSE06 missed the measured gap by 0.3 eV on average, either way."}, "notes": ["If this gap lies between the filled and the empty d levels of Pd, excitations within that shell can absorb light far below it."], "caution": "The crystal's structure or ground state is in some doubt; see the notes after the results.", "values": {"band_gap_eV": 2.91, "gap_type": "direct", "valence_top_at": "Γ", "conduction_bottom_at": "Γ", "least_direct_gap_eV": 2.91, "band_gap_with_spin_orbit_eV": 2.88}, "structure": {"origin_choice": 2, "cell": {"a": 9.597, "c": 7.437}, "sites": [["Na", "8f", 0.0571, 0.9429, 0.25], ["Pd", "4c", 0.25, 0.25, 0.0663], ["Cl", "16g", 0.0144, 0.1947, 0.0707]], "relaxed_in": "r²SCAN", "starting_structure": "a measured one from the Crystallography Open Database"}, "ground_state": {"method": "r²SCAN", "program": "our DFT code", "energy_above_hull_meV_per_atom": 0, "band_gap_eV": 1.46, "magnetic_order": "none"}, "notes_on_the_results": {"notes": ["The valence bands are as high at X, to within 0.01 eV.", "The gap with spin–orbit coupling is HSE06's, less the 0.03 eV that the coupling takes from the gap in r²SCAN on this structure.", "The remaining notes are on the crystal's structure and ground state.", "Only estimates put some other structures of this formula higher, so one may still be lower. They rest on stored DFT results in ABINIT's r²SCAN, shifted by a fit to the scale of our DFT code's r²SCAN. Only the shift depends on structures that a learned potential relaxed."]}, "run_times": {"this_property": ["Our DFT code, HSE06 single point with band energies (28 atoms, 36 k-points, bands at 4 k-points): 66 s on 32 vCPUs (AMD EPYC).", "Our DFT code, r²SCAN+SOC single point with band energies (28 atoms, 3×3×3 k-mesh, with a search for the band edges over many further k-points): 31 s on 16 vCPUs (AMD EPYC).", "Together these used 43 vCPU-minutes.", "Of these, the runs added for a study of the band edges with spin–orbit coupling (methods run: r²SCAN+SOC) used 8.3 vCPU-minutes.", "A calculation may also rest on runs that weren't added for it."]}}